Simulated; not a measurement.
{"series": "Exchange of hydroxide, oxide or water for C₆H₅NO₂, to give W(VI) with 1 × picolinate, at a net charge of q", "what_changes": "the net charge q, by protons", "about": "These values are gathered from the members' own records, and the series may have further members that aren't given here. A pair of members is compared in the methods that have both. The methods disagree on it if two put it in opposite orders, each by more than any stated margin, and it's otherwise too close to tell if one is within that margin. Signs are counted likewise. A percentage is null where the mean size is within the margin. Agreement between methods doesn't show that they're right.", "quantities": [{"quantity": "log₁₀ K of exchange, with 12 outer waters", "methods_and_checks": ["Single points in def2-TZVPD and SMD water, with any CCSD(T) in a local approximation (DLPNO) and near its basis limit, on B3LYP-D4's structures and vibrations of the lowest forms that a learned potential proposed, at 25 °C. Any CCSD(T) has ωB97M-V's outer waters. All methods share their arrangements, which scatter by about 6 kJ/mol a solute, so small differences between members may be chance. We found too few measured constants of this sort to check it. As a rough guide, this is the check of our binding constants. Against 553 binding constants that were measured, or follow from measured constants, ωB97M-V's values with 12 outer waters were 2.5 powers of ten off on average (50% of their mean size), with a mean error of +1.8.", "The local approximation can err more for a metal's oxo ions than for other species. On seven such reactions it was within 0.04 eV of canonical CCSD(T) for four, and off by 1.0, 2.2 and 2.3 powers of ten for the rest, the last being for HMnO₄'s pKa with no outer waters, which it puts at −2.0 against the canonical −4.3 (about 50% off)."], "members": [{"member": "q = 0", "note": "[WO₂(OH)₂(H₂O)₂] + C₆H₅NO₂ ⇌ [WO₂(C₆H₄NO₂)(OH)(H₂O)] + 2 H₂O.", "ωB97M-V": 1.9, "PBE0-D3(BJ)": 2.3, "r²SCAN-D4": -0.8, "CCSD(T)": 3.5}, {"member": "q = −1", "note": "[WO₃(OH)]⁻ + C₆H₅NO₂ ⇌ [WO₂(C₆H₄NO₂)(OH)₂]⁻.", "ωB97M-V": 4.1, "PBE0-D3(BJ)": 1.0, "r²SCAN-D4": 1.7, "CCSD(T)": 3.6}, {"member": "q = −2", "note": "[WO₄]²⁻ + C₆H₅NO₂ ⇌ [WO₃(C₆H₄NO₂)(OH)]²⁻.", "ωB97M-V": 4.3, "PBE0-D3(BJ)": 0.7, "r²SCAN-D4": 2.7, "CCSD(T)": 4.9}], "agreement": {"margin": 0.5, "all methods": {"on_each_member's_sign": {"agree": 2, "disagree": 1}, "on_each_pair's_order": {"agree": 0, "disagree": 2, "too_close_to_tell": 1}}, "PBE0-D3(BJ) against ωB97M-V": {"on_each_member's_sign": {"agree": 3, "disagree": 0}, "on_each_pair's_order": {"agree": 0, "disagree": 2, "too_close_to_tell": 1}, "mean_difference": -2.1, "mean_absolute_difference_as_percent_of_the_mean_size": 68.9, "mean_absolute_difference_in_changes_between_members_as_percent_of_their_mean_size": 166.7}, "r²SCAN-D4 against ωB97M-V": {"on_each_member's_sign": {"agree": 2, "disagree": 1}, "on_each_pair's_order": {"agree": 2, "disagree": 0, "too_close_to_tell": 1}, "mean_difference": -2.23, "mean_absolute_difference_as_percent_of_the_mean_size": 65.0, "mean_absolute_difference_in_changes_between_members_as_percent_of_their_mean_size": 45.8}, "CCSD(T) against ωB97M-V": {"on_each_member's_sign": {"agree": 3, "disagree": 0}, "on_each_pair's_order": {"agree": 1, "disagree": 0, "too_close_to_tell": 2}, "mean_difference": 0.567, "mean_absolute_difference_as_percent_of_the_mean_size": 26.2, "mean_absolute_difference_in_changes_between_members_as_percent_of_their_mean_size": 87.5}}}, {"quantity": "log₁₀ K of exchange, with no outer waters", "methods_and_checks": ["Single points in def2-TZVPD and SMD water, with any CCSD(T) in a local approximation (DLPNO) and near its basis limit, on B3LYP-D4's structures and vibrations of the lowest forms that a learned potential proposed, at 25 °C. Each species' form was chosen by ωB97M-V, allowing for outer waters, and so needn't be its lowest without them, or in another method. We found too few measured constants of this sort to check it. As a rough guide, this is the check of our binding constants. Against 553 binding constants that were measured, or follow from measured constants, ωB97M-V's values with no outer waters were 9.3 powers of ten off on average (185% of their mean size), with a mean error of +9.3.", "The local approximation can err more for a metal's oxo ions than for other species. On seven such reactions it was within 0.04 eV of canonical CCSD(T) for four, and off by 1.0, 2.2 and 2.3 powers of ten for the rest, the last being for HMnO₄'s pKa with no outer waters, which it puts at −2.0 against the canonical −4.3 (about 50% off)."], "members": [{"member": "q = 0", "note": "[WO₂(OH)₂(H₂O)₂] + C₆H₅NO₂ ⇌ [WO₂(C₆H₄NO₂)(OH)(H₂O)] + 2 H₂O.", "ωB97M-V": 6.2, "PBE0-D3(BJ)": 6.4, "r²SCAN-D4": 5.0, "LC-ωPBE-D3(BJ)": 6.9, "CCSD(T)": 7.8}, {"member": "q = −1", "note": "[WO₃(OH)]⁻ + C₆H₅NO₂ ⇌ [WO₂(C₆H₄NO₂)(OH)₂]⁻.", "ωB97M-V": 4.6, "PBE0-D3(BJ)": 2.9, "r²SCAN-D4": 4.0, "LC-ωPBE-D3(BJ)": 4.8, "CCSD(T)": 4.0}, {"member": "q = −2", "note": "[WO₄]²⁻ + C₆H₅NO₂ ⇌ [WO₃(C₆H₄NO₂)(OH)]²⁻.", "ωB97M-V": 1.4, "PBE0-D3(BJ)": -0.4, "r²SCAN-D4": 1.1, "LC-ωPBE-D3(BJ)": 1.1, "CCSD(T)": 2.0}], "agreement": {"margin": 0.5, "all methods": {"on_each_member's_sign": {"agree": 2, "disagree": 0, "too_close_to_tell": 1}, "on_each_pair's_order": {"agree": 3, "disagree": 0}}, "PBE0-D3(BJ) against ωB97M-V": {"on_each_member's_sign": {"agree": 2, "disagree": 0, "too_close_to_tell": 1}, "on_each_pair's_order": {"agree": 3, "disagree": 0}, "mean_difference": -1.1, "mean_absolute_difference_as_percent_of_the_mean_size": 30.3, "mean_absolute_difference_in_changes_between_members_as_percent_of_their_mean_size": 41.7}, "r²SCAN-D4 against ωB97M-V": {"on_each_member's_sign": {"agree": 3, "disagree": 0}, "on_each_pair's_order": {"agree": 3, "disagree": 0}, "mean_difference": -0.7, "mean_absolute_difference_as_percent_of_the_mean_size": 17.2, "mean_absolute_difference_in_changes_between_members_as_percent_of_their_mean_size": 18.8}, "LC-ωPBE-D3(BJ) against ωB97M-V": {"on_each_member's_sign": {"agree": 3, "disagree": 0}, "on_each_pair's_order": {"agree": 3, "disagree": 0}, "mean_difference": 0.2, "mean_absolute_difference_as_percent_of_the_mean_size": 9.8, "mean_absolute_difference_in_changes_between_members_as_percent_of_their_mean_size": 20.8}, "CCSD(T) against ωB97M-V": {"on_each_member's_sign": {"agree": 3, "disagree": 0}, "on_each_pair's_order": {"agree": 3, "disagree": 0}, "mean_difference": 0.533, "mean_absolute_difference_as_percent_of_the_mean_size": 23.0, "mean_absolute_difference_in_changes_between_members_as_percent_of_their_mean_size": 45.8}}}, {"quantity": "the product's shortest bond from the centre to that ligand, in Å", "methods_and_checks": ["B3LYP-D4 in C-PCM water, with no outer waters. Each species' form was chosen by ωB97M-V, allowing for outer waters, and so needn't be its lowest without them, or in another method."], "members": [{"member": "q = 0", "note": "In [WO₂(C₆H₄NO₂)(OH)(H₂O)].", "B3LYP-D4": 2.045}, {"member": "q = −1", "note": "In [WO₂(C₆H₄NO₂)(OH)₂]⁻.", "B3LYP-D4": 2.208}, {"member": "q = −2", "note": "In [WO₃(C₆H₄NO₂)(OH)]²⁻.", "B3LYP-D4": 2.245}]}]}